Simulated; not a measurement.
{"formula": "KTb2CuS4", "space_group": "Cmcm", "property": "band gap", "method": {"name": "HSE06, without phonons or spin–orbit coupling", "program": "our DFT code", "known_error": "In our tests on 80 compounds of Cu or Ag, HSE06 missed the measured gap by 0.35 eV on average, and was usually too narrow."}, "notes": ["Real 4f levels can lie within the gap, and absorb light below it.", "Coordinates of k are in the reciprocal axes of the conventional cell.", "The remaining notes are on the crystal's structure and ground state.", "Tb is calculated as trivalent, with its 4f electrons held in the core, so their moment and levels are left out. Its PAW file is pslibrary's, regenerated with an added f projector that was set by agreement with VASP."], "values": {"band_gap_eV": 1.88, "gap_type": "indirect", "valence_top_at": "Γ", "conduction_bottom_at": "zone-boundary point k = (0, 1, 0)", "least_direct_gap_eV": 2.04, "least_direct_gap_at": "zone-boundary point k = (0, 1, 0)"}, "structure": {"cell": {"a": 3.96, "b": 13.501, "c": 13.713}, "sites": [["K", "4c", 0, 0.1085, 0.25], ["Tb", "8f", 0, 0.3655, 0.0628], ["Cu", "4c", 0, 0.8369, 0.25], ["S", "4a", 0, 0, 0], ["S", "4c", 0, 0.4303, 0.25], ["S", "8f", 0, 0.2632, 0.6121]], "relaxed_in": "r²SCAN", "starting_structure": "a measured one from the Crystallography Open Database"}, "ground_state": {"method": "r²SCAN", "program": "our DFT code", "energy_above_hull_meV_per_atom": 0, "band_gap_eV": 1.15, "magnetic_order_without_4f_moments": "none"}, "run_times": {"this_property": ["Our DFT code, HSE06 single point with band energies (16 atoms, 40 k-points, bands at 2 k-points): 2.4 min on 16 vCPUs (AMD EPYC)."]}}